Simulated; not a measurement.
{"formula": "LiVO2", "space_group": "R-3m", "property": "relaxed structure and ground state", "method": {"name": "LAK", "program": "VASP 6.6.1", "in_general": "The crystal is relaxed with density functional theory in VASP, a plane-wave PAW code, using LAK, a meta-GGA functional, with spin. DFT starts from a learned potential's guess (PET-MAD or PET-OMat) where that lies near the starting structure, and from the starting structure too where the guess goes far. A few collinear magnetic orders are tried wherever a moment survives, and the relaxation keeps the starting symmetry unless such an order lowers it. All this is at 0 K, for perfectly ordered crystals, without zero-point energy, spin–orbit coupling, a Hubbard U or long-range dispersion forces. VASP gives the energies, forces and stresses, and our own optimiser moves the atoms and the cell, with the stress corrected for the finite cutoff."}, "caution": "Some of these results are doubtful; see the notes after them.", "values": {"volume_Å3_per_atom": 9.09, "density_g_per_cm3": 4.1, "formation_energy_eV_per_atom": -2.58, "band_gap_eV": 0.7, "least_direct_gap_eV": 1.03, "magnetic_order": "antiferromagnetic", "net_spin_moment_μB_per_formula_unit": 0.0, "largest_atomic_spin_moment_μB": 1.47}, "structure": {"cell": {"a": 2.939, "c": 14.581}, "sites": [["Li", "3a", 0, 0, 0], ["V", "3b", 0, 0, 0.5], ["O", "6c", 0, 0, 0.2439]], "relaxed_in": "LAK", "starting_structure": "a calculated one from the Materials Project", "before_relaxation": {"space_group": "R-3m", "cell": {"a": 2.888, "c": 14.577}, "sites": [["Li", "3a", 0, 0, 0], ["V", "3b", 0, 0, 0.5], ["O", "6c", 0, 0, 0.2451]]}}, "notes_on_the_results": {"notes": ["Relaxed LiVO₂: space group R-3m, 4 atoms in the primitive cell, 9.09 Å³ per atom, 4.10 g/cm³", "Neighbours: Li has 6 O at 2.14 Å [LiO₆ octahedron, angles 87 to 93°]. V has 6 O at 2.04 Å [VO₆ octahedron]. O has 3 V at 2.04 Å and 3 Li at 2.14 Å. The shortest Li–Li distance is 2.94 Å, V–V 2.94 Å and Li–V 2.96 Å.", "Formation energy: −2.580 eV per atom, from bcc Li (space group Im-3m), bcc V (space group Im-3m, antiferromagnetic in LAK, unlike the real metal) and O₂ molecules.", "Magnetism: undecided, since the states that were compared may fill their orbitals differently. The results here are for the one that ends lowest, which is antiferromagnetic, with no net moment. Spins are opposed in 2/3 of the V–V pairs at 2.94 Å. The spins form alternating (012) layers, 2.4 Å apart. The moments within atomic spheres, whose radii are about 0.4 of each atom's shortest bond and so grow with it, are V ±1.47 μB.", "This is the lowest state found from ten collinear starts. On the structure relaxed from parallel spins, rougher runs with fewer k-points give the states these energies in meV per V, by the share of V–V pairs that are opposed: 2/3 at 2.95 Å, 1/3 at 5.11 Å and 2/3 at 5.14 Å, −19.5; 2/3 at 2.95 Å, 1/3 at 5.11 Å and 1/3 at 5.14 Å, −13.4; 1/3 at 2.95 Å, 2/3 at 5.11 Å and 2/3 at 5.14 Å, −13.0; 1/3 at 2.95 Å, 2/3 at 5.11 Å and 1/6 at 5.14 Å, −12.5; parallel, 0; this order (2/3 at 2.95 Å, 2/3 at 5.11 Å and 2/3 at 5.14 Å), +90. With each relaxed and with the full k-points, this state lies 48 meV per V below parallel spins. The order that is lowest in the list ends 17.4 meV per V above this one. The list leaves out further states, from −9.3 up.", "This order drops a symmetry axis through the V ions, whose partly filled d level can then take a filling of its orbitals that parallel spins may have missed. So its difference from parallel spins may not be a coupling of the spins and isn't counted as one, and the order is in doubt.", "This order strains the crystal by up to 1.4% and shifts atoms by up to 0.01 Å, which is averaged out in the structure above. Before that averaging, V has 6 O (4 at 2.02 and 2 at 2.08 Å).", "Band gap (LAK): 0.70 eV, indirect. The least direct gap is 1.03 eV. That is in the zone of the magnetic cell, which is twice as large as the crystal's primitive cell and folds its bands."], "on_the_method": {"caveats": ["This order drops a symmetry axis through the V ions, whose partly filled d level can then take a filling of its orbitals that parallel spins may have missed. So its difference from parallel spins may not be a coupling of the spins and isn't counted as one, and the order is in doubt."]}}, "run_times": {"this_calculation": ["VASP, LAK single point, 15 runs: from 41 s (4 atoms, 108 k-points, spin-polarised, light settings) to 11 min (16 atoms, 64 k-points, spin-polarised, light settings) on 4 vCPUs (AMD EPYC), summing to 71 min.", "VASP, LAK single point, 4 runs (spin-polarised): from 3.2 min (8 atoms, 270 k-points) to 9.2 min (16 atoms, 135 k-points) on 16 vCPUs (AMD EPYC), summing to 26 min.", "The learned potential PET-OMat, finite-difference Hessian to precondition DFT's relaxation, 9 runs: from 9 s (4 atoms) to 13 s (8 atoms) on 4 vCPUs (AMD EPYC), summing to 1.7 min.", "VASP, LAK relaxation, 2 runs (4 atoms, spin-polarised, 3 steps): 3.2 min (256 k-points) and 5.5 min (500 k-points) on 4 vCPUs (AMD EPYC).", "VASP, LAK relaxation, 7 runs (spin-polarised): from 7.6 min (8 atoms, 256 k-points, 3 steps) to 21 min (16 atoms, 72 k-points, 5 steps) on 16 vCPUs, summing to 88 min.", "VASP, LAK single point with band energies (8 atoms, 250 k-points, bands at 503 k-points, spin-polarised): 11 min on 16 vCPUs (Intel Xeon).", "Together these used 39 vCPU-hours."]}}